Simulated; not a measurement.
{"material": "amorphous SiO₂/largely crystalline HfO₂ with an oxide layer of 50% B and 50% Sr", "family": "dipole layers between amorphous silica and largely crystalline hafnia", "design": {"dopant": "B", "codopant": "Sr", "share": 50}, "added_cations_1e14_per_cm2": {"B": 3.63, "Sr": 3.63}, "method": "Learned potentials made this structure. NEP89 quenched the two films, and PET-MAD relaxed them, and then, with every mass set to 25 u, melted the middle of the stack at 5000 K, held it at 3200 K for 4.5 ps, cooled it to 1400 K in 9 ps and then to 100 K, and relaxed it. r²SCAN at 500 eV (PAW, Γ point, dipole correction) then relaxed it for up to 12 steps, towards 0.12 eV/Å. Atoms tagged 0 stayed where the potentials put them, and those tagged 2 moved as one body. The undoped stacks' and crystalline oxides' values were calculated beforehand in the DFT code, with the same PAW files. A threshold shift is the vacuum step of a blank, which is the same stack with a layer of HfO₂, less this stack's.", "check_against_measurements": "This method missed its check: for six elements, differences between mean shifts were 0.32 V off, where 0.25 was allowed and predicting no change gives 0.44. That supports a large change's direction, and not its size. The other quantities are unchecked. No measured shift was compared for B. Measured with Sr alone, in other stacks: the most negative of five caps of unknown dose (Kirsch et al., Applied Physics Letters, 2008), whose shifts were 0.25 to 0.6 V in size (Sivasubramani et al., VLSI Symposium 2007).", "limits": "There is no silicon channel, gate metal or fixed charge, and the layer was put at the interface by hand. The potentials have no explicit long-range electrostatics. PET-MAD's energies favour large dipoles more than r²SCAN's do, so it probably exaggerates differences between layers. The slab's free faces can set its gap. The melt's height is fixed by an assumed volume for each oxide, which the added thickness mostly repeats.", "note": "This is one small glass. Its step scatters from glass to glass by 0.6 to 1.2 V, depending on the layer, so only the mean of many is a prediction. A state's shares are as the DFT code divides it among the atoms, and another division would give other shares.", "zero_of_the_shifts": "The blank only adds HfO₂ to HfO₂, which should shift nothing, yet its vacuum step lies 0.26 ± 0.05 V from that of the stack with no layer, for an unknown cause. So the zero of these shifts is unsure by about that much, and those from the blank were mostly more negative than the measured ones.", "threshold_shift_of_all_cells_V": {"mean": -0.779, "standard_error": 0.09, "cells": 127, "mean_from_the_stack_with_no_layer": -0.516}, "r2SCAN": {"vacuum_step_hafnia_less_silica_eV": -0.0, "slab_gap_eV": 3.691, "highest_filled_state_shares": {"Si": 0.0, "O": 0.93, "Hf": 0.01, "B": 0.03, "Sr": 0.03}, "lowest_empty_state_shares": {"Si": 0.25, "O": 0.73, "Hf": 0.0, "B": 0.01, "Sr": 0.02}, "threshold_shift_V": -1.778, "largest_force_left_eV_per_angstrom": 0.09, "dopants": {"B": {"effective_coordination_number": 2.87, "oxygen_bond_angstrom": 1.36, "share_of_its_oxygens_on_Si": 0.36, "share_of_its_oxygens_on_Hf": 0.36}, "Sr": {"effective_coordination_number": 5.04, "oxygen_bond_angstrom": 2.518, "share_of_its_oxygens_on_Si": 0.4, "share_of_its_oxygens_on_Hf": 0.5}}, "Si_O_Si_bridges": 44, "oxygens_on_one_Si": 8, "O_O_bonds": 0}, "structure_from_the_learned_potentials": {"cell_angstrom": [10.5, 10.5, 29.0], "elements": "Si O O Si O O O O O O O O O O Si O O O O Si O Si O Si O O O Si O O Si O Si Si O O O O O Si O O Si Si Si Si Si O O O O O O Si Si O O O Si Si Si Si O O O O O O Si Si O O O O O Hf O O Hf Hf O O O Hf Hf O Hf O Hf O O Hf O O O O O O O O O O Hf Hf O Hf O Hf Hf Hf O O Hf O O O O O O O O Hf O O O O O O Hf O O Hf O Hf Hf O Hf O Hf Hf Hf O O O O B Sr Sr O O O B O Sr O O B B O O O Sr", "tags": "011000001100101101111111010100100110011011101011111001101100001100000110122221121212221222111222221221211121111121112211121121211222111122212122111111111111111111", "positions_angstrom": [[5.218, 5.362, 8.15], [1.233, 6.464, 11.963], [9.174, 3.384, 9.416], [4.324, 3.213, 6.261], [1.137, 1.319, 6.077], [6.629, 0.207, 6.279], [0.399, 10.289, 8.231], [4.559, 6.758, 7.591], [3.232, 2.877, 10.095], [2.549, 1.647, 12.452], [2.836, 3.386, 5.619], [2.194, 7.564, 6.807], [0.729, 8.163, 10.204], [7.838, 1.337, 8.396], [1.746, 3.287, 9.538], [9.551, 5.944, 10.255], [4.456, 1.588, 6.39], [8.981, 9.236, 9.799], [6.252, 6.989, 11.806], [5.748, 2.338, 15.39], [5.532, 5.453, 9.708], [4.383, 9.833, 9.542], [3.401, 0.21, 10.503], [6.098, 2.93, 12.199], [0.028, 6.51, 5.658], [0.456, 3.09, 16.022], [10.154, 7.907, 7.812], [10.483, 6.951, 11.095], [5.563, 3.87, 5.385], [4.366, 4.037, 7.683], [1.426, 2.874, 12.44], [4.326, 9.26, 6.438], [7.028, 4.199, 6.087], [9.922, 4.8, 9.185], [9.878, 9.85, 12.36], [3.38, 8.829, 8.803], [7.637, 2.713, 6.295], [5.355, 8.957, 10.43], [6.206, 2.62, 13.801], [1.472, 2.885, 6.355], [3.718, 6.116, 11.424], [7.356, 9.543, 11.888], [6.009, 8.624, 11.882], [0.607, 7.782, 6.488], [2.595, 5.814, 12.606], [0.201, 0.11, 6.61], [8.725, 10.035, 11.194], [5.62, 4.477, 12.169], [4.314, 2.89, 16.017], [6.93, 2.862, 16.322], [5.038, 1.816, 11.689], [1.792, 2.91, 7.947], [9.182, 0.542, 6.298], [5.298, 5.781, 11.27], [8.195, 2.16, 9.826], [9.522, 5.233, 7.708], [7.163, 2.813, 10.94], [0.879, 2.767, 10.883], [10.381, 8.952, 9.044], [7.81, 1.194, 6.795], [5.103, 0.162, 6.831], [3.623, 8.076, 7.377], [1.058, 4.752, 9.378], [8.896, 1.071, 10.784], [5.194, 0.178, 8.439], [0.514, 9.245, 5.774], [6.644, 5.122, 7.382], [0.252, 3.848, 5.882], [9.777, 5.136, 6.121], [3.556, 1.687, 11.169], [2.307, 4.221, 12.68], [8.309, 4.967, 5.399], [9.12, 4.76, 17.838], [5.586, 8.47, 21.79], [5.588, 5.751, 21.606], [2.09, 7.006, 23.188], [2.089, 5.752, 21.606], [5.388, 7.504, 17.91], [9.113, 6.014, 19.493], [5.584, 1.75, 23.179], [7.306, 9.855, 19.948], [3.835, 0.457, 23.544], [3.907, 9.869, 19.888], [7.336, 9.588, 22.076], [0.337, 4.343, 22.094], [2.084, 3.225, 21.797], [3.672, 8.56, 18.297], [7.333, 2.897, 23.614], [9.083, 1.75, 23.182], [9.086, 3.228, 21.801], [9.145, 2.218, 17.986], [3.765, 3.526, 18.041], [7.175, 1.935, 19.437], [7.336, 8.152, 23.61], [2.08, 0.502, 21.593], [9.09, 5.756, 21.612], [9.083, 0.503, 21.593], [2.088, 8.472, 21.79], [0.354, 7.151, 19.784], [0.334, 2.897, 23.615], [5.585, 0.499, 21.592], [3.803, 7.1, 19.802], [3.836, 4.34, 22.086], [2.123, 0.84, 19.446], [0.325, 4.594, 19.878], [5.56, 6.026, 19.457], [3.838, 8.154, 23.609], [2.061, 5.997, 19.495], [7.525, 3.479, 18.121], [0.357, 3.343, 18.11], [7.308, 7.923, 16.064], [3.788, 4.559, 19.908], [5.587, 7.004, 23.189], [5.597, 4.556, 18.01], [9.211, 7.375, 17.947], [2.114, 4.715, 17.898], [7.333, 0.456, 23.549], [3.84, 5.709, 23.561], [4.2, 9.424, 16.361], [9.069, 9.882, 18.017], [4.128, 1.875, 19.211], [3.837, 9.588, 22.072], [7.412, 4.616, 19.933], [10.411, 8.244, 14.061], [7.337, 5.709, 23.566], [2.084, 7.431, 17.965], [9.087, 8.475, 21.798], [0.336, 9.91, 19.954], [9.092, 0.765, 19.437], [5.587, 3.224, 21.795], [0.344, 5.709, 23.569], [2.083, 1.75, 23.181], [2.047, 9.992, 18.015], [5.702, 0.622, 19.55], [7.433, 8.477, 17.921], [2.106, 2.199, 17.868], [0.338, 9.59, 22.074], [0.332, 0.455, 23.55], [9.089, 7.007, 23.194], [0.334, 8.647, 18.292], [7.336, 4.342, 22.091], [5.954, 10.262, 17.672], [3.834, 2.898, 23.61], [0.341, 8.153, 23.608], [0.394, 1.892, 19.654], [0.698, 8.987, 15.015], [9.322, 6.565, 15.655], [5.112, 7.487, 15.121], [0.359, 8.63, 16.248], [5.515, 0.7, 15.474], [1.633, 9.804, 14.534], [9.869, 8.595, 12.895], [0.508, 2.603, 13.716], [2.218, 1.349, 15.582], [7.312, 7.098, 19.51], [3.046, 6.662, 13.86], [5.226, 10.307, 16.467], [0.071, 3.55, 14.782], [5.019, 8.92, 13.081], [9.386, 7.574, 12.113], [9.974, 4.662, 14.463], [2.649, 8.945, 12.587]]}, "structure_after_r2SCAN": {"cell_angstrom": [10.5, 10.5, 29.0], "elements": "Si O O Si O O O O O O O O O O Si O O O O Si O Si O Si O O O Si O O Si O Si Si O O O O O Si O O Si Si Si Si Si O O O O O O Si Si O O O Si Si Si Si O O O O O O Si Si O O O O O Hf O O Hf Hf O O O Hf Hf O Hf O Hf O O Hf O O O O O O O O O O Hf Hf O Hf O Hf Hf Hf O O Hf O O O O O O O O Hf O O O O O O Hf O O Hf O Hf Hf O Hf O Hf Hf Hf O O O O B Sr Sr O O O B O Sr O O B B O O O Sr", "tags": "011000001100101101111111010100100110011011101011111001101100001100000110122221121212221222111222221221211121111121112211121121211222111122212122111111111111111111", "positions_angstrom": [[5.218, 5.362, 8.15], [1.299, 6.414, 11.902], [9.32, 3.345, 9.341], [4.324, 3.213, 6.261], [1.137, 1.319, 6.077], [6.629, 0.207, 6.279], [0.399, 10.289, 8.231], [4.559, 6.758, 7.591], [3.321, 2.947, 10.046], [2.696, 1.733, 12.409], [2.836, 3.386, 5.619], [2.194, 7.564, 6.807], [0.743, 8.156, 10.176], [7.838, 1.337, 8.396], [1.817, 3.324, 9.513], [9.592, 5.928, 10.268], [4.456, 1.588, 6.39], [8.995, 9.282, 9.791], [6.372, 6.99, 11.696], [6.107, 2.482, 15.182], [5.542, 5.459, 9.687], [4.381, 9.841, 9.541], [3.431, 0.284, 10.456], [6.223, 3.013, 12.056], [0.028, 6.51, 5.658], [0.856, 3.36, 15.788], [10.154, 7.907, 7.812], [10.539, 6.941, 11.096], [5.563, 3.87, 5.385], [4.366, 4.037, 7.683], [1.519, 2.893, 12.365], [4.326, 9.26, 6.438], [7.028, 4.199, 6.087], [9.988, 4.81, 9.175], [9.928, 9.949, 12.308], [3.38, 8.829, 8.803], [7.637, 2.713, 6.295], [5.298, 8.973, 10.493], [6.565, 2.715, 13.599], [1.472, 2.885, 6.355], [3.777, 6.222, 11.406], [7.396, 9.568, 11.843], [6.099, 8.607, 11.873], [0.607, 7.782, 6.488], [2.665, 5.827, 12.587], [0.201, 0.11, 6.61], [8.75, 10.095, 11.18], [5.606, 4.506, 12.111], [4.712, 3.152, 15.74], [7.314, 2.928, 16.114], [5.172, 1.855, 11.603], [1.792, 2.91, 7.947], [9.182, 0.542, 6.298], [5.337, 5.827, 11.236], [8.249, 2.207, 9.762], [9.522, 5.233, 7.708], [7.204, 2.993, 10.743], [0.964, 2.756, 10.818], [10.381, 8.952, 9.044], [7.81, 1.194, 6.795], [5.103, 0.162, 6.831], [3.623, 8.076, 7.377], [1.129, 4.793, 9.346], [8.854, 1.138, 10.791], [5.194, 0.178, 8.439], [0.514, 9.245, 5.774], [6.644, 5.122, 7.382], [0.252, 3.848, 5.882], [9.777, 5.136, 6.121], [3.671, 1.754, 11.113], [2.412, 4.231, 12.606], [8.309, 4.967, 5.399], [9.552, 4.989, 17.552], [6.048, 8.71, 21.5], [6.05, 5.991, 21.316], [2.552, 7.245, 22.897], [2.551, 5.992, 21.316], [5.826, 7.694, 17.656], [9.556, 6.244, 19.215], [6.046, 1.99, 22.889], [7.757, 10.083, 19.646], [4.297, 0.697, 23.254], [4.354, 10.112, 19.609], [7.798, 9.828, 21.786], [0.799, 4.583, 21.803], [2.546, 3.465, 21.507], [4.108, 8.784, 18.05], [7.795, 3.137, 23.323], [9.545, 1.99, 22.892], [9.548, 3.468, 21.51], [9.591, 2.45, 17.72], [4.21, 3.764, 17.773], [7.616, 2.157, 19.151], [7.798, 8.392, 23.32], [2.542, 0.742, 21.302], [9.552, 5.996, 21.322], [9.545, 0.743, 21.303], [2.55, 8.712, 21.499], [0.803, 7.389, 19.511], [0.796, 3.137, 23.325], [6.047, 0.739, 21.302], [4.244, 7.336, 19.537], [4.298, 4.58, 21.796], [2.575, 1.072, 19.164], [0.777, 4.837, 19.592], [6.008, 6.243, 19.182], [4.3, 8.394, 23.318], [2.505, 6.236, 19.214], [7.964, 3.694, 17.848], [0.799, 3.578, 17.866], [7.729, 8.054, 15.806], [4.258, 4.794, 19.614], [6.049, 7.244, 22.898], [6.05, 4.8, 17.695], [9.655, 7.603, 17.682], [2.572, 4.955, 17.618], [7.795, 0.695, 23.258], [4.302, 5.948, 23.271], [4.616, 9.484, 16.082], [9.502, 10.112, 17.733], [4.598, 2.104, 18.903], [4.299, 9.828, 21.782], [7.857, 4.843, 19.637], [10.954, 8.371, 13.779], [7.799, 5.949, 23.276], [2.522, 7.664, 17.683], [9.549, 8.715, 21.508], [0.793, 10.153, 19.659], [9.534, 0.992, 19.154], [6.049, 3.464, 21.504], [0.806, 5.949, 23.279], [2.545, 1.99, 22.89], [2.5, 10.235, 17.717], [6.152, 0.838, 19.264], [7.877, 8.685, 17.646], [2.553, 2.445, 17.603], [0.8, 9.83, 21.784], [0.794, 0.695, 23.259], [9.551, 7.247, 22.904], [0.773, 8.878, 18.031], [7.798, 4.582, 21.801], [6.339, 10.428, 17.38], [4.296, 3.138, 23.32], [0.803, 8.393, 23.318], [0.843, 2.124, 19.381], [1.107, 9.2, 14.786], [9.775, 6.708, 15.434], [5.462, 7.373, 15.12], [0.711, 8.844, 15.99], [5.76, 0.872, 15.23], [2.016, 10.05, 14.334], [10.106, 8.694, 12.793], [0.561, 2.62, 13.591], [2.619, 1.58, 15.35], [7.758, 7.33, 19.238], [3.117, 6.646, 13.851], [5.584, 10.421, 16.192], [0.245, 3.662, 14.598], [5.193, 8.826, 13.14], [9.504, 7.638, 12.133], [10.068, 4.717, 14.233], [2.897, 8.868, 12.529]]}, "run_times": ["melt and quench of 2 cells with the learned potential PET-MAD, 64 runs (162 atoms): 2,868 to 6,389 s each on 4 vCPUs (AMD EPYC).", "r²SCAN relaxation, 128 runs (162 atoms): 114 to 1,656 s each on 16 vCPUs (AMD EPYC, Intel Xeon).", "HSE06 single point, 4 runs (162 atoms): 556 to 766 s each on 16 vCPUs (AMD EPYC, Intel Xeon)."]}